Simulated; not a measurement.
{"title": "First ligand exchange, on Ge(100)-(2×1), with one OH and one H on each dimer, and every OH on the same side of the row: WF₆ binds at O–H and loses F as HF", "sort": "first ligand exchange", "process": "Steps of this sort occur in a precursor's half-cycle of atomic layer deposition. These molecules and this surface are one of many combinations that were calculated for comparison, and need not be a working process.", "equation": "O–H* + WF₆ → O–WF₅* + HF", "notation": "A star marks what is bound to the surface.", "surface": "Ge(100)-(2×1), with one OH and one H on each dimer, and every OH on the same side of the row", "molecules": ["WF₆, tungsten hexafluoride", "HF, hydrogen fluoride"], "series": [{"series": "on several surfaces: WF₆ binds at X–H and loses F as HF", "what_changes": "the surface", "here": "Ge(100)-(2×1), with one OH and one H on each dimer, and every OH on the same side of the row"}], "method": {"slab": "The slab was cut from the bulk crystal, with 7 atomic layers and an H-capped back. The lowest 2 layers and their H are held. The best arrangements from annealing with the learned potential PET-MAD-S were at most 0.01 eV lower in DFT. The cell has r²SCAN+rVV10's own lattice constants. For this record DFT relaxed all but the 32 held atoms of the slab's 84 (Ge₅₆H₂₄O₄), in a periodic cell of 11.31 by 11.31 Å at 90° (1.28 nm²) that is 27.5 Å high.", "dft": "Plane-wave PAW DFT in our DFT code, with a cutoff of 570 eV (around which the plane waves fade out), a 2×2 mesh of k-points shifted from Γ by 0.5 and 0.5 of a step, Gaussian smearing of 0.01 eV and a dipole correction. Each gas is one molecule in a box, at the same cutoff. Structures were converged on r²SCAN+rVV10's own forces, to 0.03 eV/Å unless a doubt says otherwise, by our optimiser, in which a learned potential only chooses the next point. Each energy is then a single point with a search for lower electronic states, magnetic ones included. The values in HSE06-D3(BJ), rev-vdW-DF2 and RPBE are such single points on r²SCAN+rVV10's structures, and not those methods' own minima or saddles. RPBE has no dispersion term, so can put a state that dispersion binds, as it does a large adsorbed molecule, far too high.", "search": "Paths were searched with the potential PET-MAD (PET-MAD-S 1.6, learned from r²SCAN without spin), with D3(BJ) added. From 6 choices of reacting atoms it relaxed 215 poses with the bonds half made, tried to climb from 32 of them to saddles, and drove the bonds from 20 other starts, and found 51 paths, repeats included. The choices were of these sorts: at an OH bonded to one Ge, with that group's own hydrogen; at an OH bonded to one Ge, with that group's own hydrogen, from a start that also touches an OH bonded to one Ge. A second learned potential made 154 further searches for saddles and relaxed 200 poses of the adsorbed gas. The path that is given began as the second potential's proposal. 9 of the lowest paths were then tried in DFT. The record gives one that runs downhill from the gas if there is one, and otherwise the lowest, preferring those without side reactions. Each saddle has a negative curvature in DFT, and was followed down on both sides. A lower path, or another reaction altogether, may exist. Any barrier between the gas and the path's start wasn't searched for in DFT.", "clusters": "A value “on a cluster” is the slab's in HSE06-D3(BJ), plus the named method's less HSE06-D3(BJ)'s on H4F6GeOW, which is cut from each structure around the reacting atoms, with H on its 3 cut bonds. A gas is its own cluster. Those runs are our DFT code's, all-electron and scalar-relativistic, with the functionals in x2c-TZVPPall with added diffuse functions, and with no counterpoise correction. Whatever the cluster leaves out, such as most of a molecule's binding by dispersion, stays the hybrid's. As a test of the cut, the change from r²SCAN+rVV10 to HSE06-D3(BJ) in the barrier differs by 0.01 eV between cluster and slab, or 1% of that value.", "zero_point_terms": "They are harmonic, from the vibrations of 10 atoms at and around the reacting bonds, with all the others held. Each is for r²SCAN+rVV10's own states, and needn't suit a method whose value is between others.", "warnings": "The optimiser's points go through the program's interface for dynamics, which can warn of a trajectory's energy whenever the search jumps to an unrelated structure. A real change of electronic state at a given structure shows against its single point, and is then listed as a doubt."}, "known_errors": ["This sort of step missed our check against measurements. Against 4 measured apparent activation energies, of silanes with silica's OH and of water with Al–CH₃, with zero-point terms added, r²SCAN+rVV10 was off by 0.27 eV on average (31% of their mean size), and too low in 2. On the same structures the error was 0.26 eV (30%) in HSE06-D3(BJ), 0.28 eV (33%) in rev-vdW-DF2, 0.48 eV (56%) in RPBE. Of 5 differences over 0.3 eV between those cases, r²SCAN+rVV10 had the right sign in 3, and was off by 0.45 eV (55%) on average. One reference was measured in supercritical CO₂, and one is our slope through two measured rates. No barrier of a metal precursor, or on a nitride, was checked. As a rough test of energies, one molecule's ligand exchanges in r²SCAN+rVV10 released this share of a whole cycle's measured heat, which includes the film's condensation: 72% for Al₂O₃.", "In 97 random steps of this kind, searched with one potential, a second search with twice the tries found a path more than 0.1 eV lower, or one with no barrier, in 16, where barriers averaged 0.9 eV. Three slower ones hadn't ended, and neither search can find a mechanism that wasn't among its routes.", "On our structures, mostly of non-metals, VASP's single points repeated 133 of r²SCAN+rVV10's barriers to 0.008 eV on average (1% of their mean size), and 159 reaction energies to 0.012 eV (1%). A finer k-mesh moved such values by under 0.01 eV on average (under 1%), and by 0.17 eV at most.", "Energies are electronic ones, extrapolated to no smearing, with no zero-point, thermal or entropy terms and no spin–orbit coupling. They hold for this slab and coverage, and the slab's size wasn't varied for this case."], "reacting_bonds": {"site_and_mechanism": "at an OH bonded to one Ge, with that group's own hydrogen", "bonds_to_form": ["H82–F87", "W85–O81"], "bonds_to_break": ["O81–H82"], "bonds_free_to_break_or_stay": ["W85–F87"]}, "outcome": "One saddle was found on the path.", "values": [{"quantity": "barrier", "definition": "The energy of the saddle less that of the path's start.", "eV": {"r²SCAN+rVV10": 0.8, "HSE06-D3(BJ)": 0.81, "rev-vdW-DF2": 0.74, "RPBE": 0.66, "ωB97M-V on a cluster": 0.91}, "agreement": "The slab's 3 methods with dispersion span 0.07 eV, or 9% of r²SCAN+rVV10's value.", "zero_point_term_to_add_eV": {"r²SCAN+rVV10": -0.12}}, {"quantity": "saddle's energy from the gas", "definition": "The energy of the saddle less that of the reactants apart. It's negative where the saddle lies below the gas's level.", "eV": {"r²SCAN+rVV10": -0.12, "HSE06-D3(BJ)": 0.0, "rev-vdW-DF2": 0.04, "RPBE": 1.06, "ωB97M-V on a cluster": -0.02}, "agreement": "The slab's 3 methods with dispersion disagree on the sign, and span 0.16 eV, or 133% of r²SCAN+rVV10's value. RPBE, without dispersion, has the opposite sign to r²SCAN+rVV10.", "zero_point_term_to_add_eV": {"r²SCAN+rVV10": -0.05}}, {"quantity": "reverse barrier", "definition": "The energy of the saddle less that of the path's end.", "eV": {"r²SCAN+rVV10": 1.18, "HSE06-D3(BJ)": 1.4, "rev-vdW-DF2": 1.24, "RPBE": 1.35, "ωB97M-V on a cluster": 1.36}, "agreement": "The slab's 3 methods with dispersion span 0.22 eV, or 19% of r²SCAN+rVV10's value.", "zero_point_term_to_add_eV": {"r²SCAN+rVV10": -0.06}}, {"quantity": "largest rise", "definition": "Each method's own largest rise from one state to a later one, between the reactants and the products, among the states that it calculated. In r²SCAN+rVV10 it's from the path's start to the saddle.", "eV": {"r²SCAN+rVV10": 0.8, "HSE06-D3(BJ)": 0.81, "rev-vdW-DF2": 0.74, "RPBE": 1.06, "ωB97M-V on a cluster": 0.91}, "agreement": "The slab's 3 methods with dispersion span 0.07 eV, or 9% of r²SCAN+rVV10's value.", "zero_point_term_to_add_eV": {"r²SCAN+rVV10": -0.12}}, {"quantity": "adsorption energy", "definition": "The energy of the path's start less that of the reactants apart. It's negative where the gas binds, before it reacts. Only places near the reacting sites were searched.", "eV": {"r²SCAN+rVV10": -0.92, "HSE06-D3(BJ)": -0.81, "rev-vdW-DF2": -0.7, "RPBE": 0.39, "ωB97M-V on a cluster": -0.93}, "agreement": "The slab's 3 methods with dispersion agree on the sign, and span 0.22 eV, or 24% of r²SCAN+rVV10's value. RPBE, without dispersion, has the opposite sign to r²SCAN+rVV10.", "zero_point_term_to_add_eV": {"r²SCAN+rVV10": 0.07}}, {"quantity": "reaction energy", "definition": "The energy of the products apart less that of the reactants apart. It's negative where the step releases energy. The surface after was relaxed from this path's end, and may not be in its lowest form.", "eV": {"r²SCAN+rVV10": -0.63, "HSE06-D3(BJ)": -0.85, "rev-vdW-DF2": -0.6, "RPBE": -0.03, "ωB97M-V on a cluster": -0.82}, "agreement": "The slab's 3 methods with dispersion agree on the sign, and span 0.25 eV, or 40% of r²SCAN+rVV10's value.", "zero_point_term_to_add_eV": {"r²SCAN+rVV10": -0.07}}, {"quantity": "reaction energy before anything leaves", "definition": "The energy of the path's end less that of the reactants apart.", "eV": {"r²SCAN+rVV10": -1.29, "HSE06-D3(BJ)": -1.4, "rev-vdW-DF2": -1.2, "RPBE": -0.29, "ωB97M-V on a cluster": -1.38}, "agreement": "The slab's 3 methods with dispersion agree on the sign, and span 0.20 eV, or 16% of r²SCAN+rVV10's value. RPBE, without dispersion, has the same sign as r²SCAN+rVV10.", "zero_point_term_to_add_eV": {"r²SCAN+rVV10": 0.01}}, {"quantity": "desorption energy of what leaves", "definition": "The energy of the products apart less that of the path's end. It includes the surface's relaxation afterwards, and no barrier to it was searched for.", "eV": {"r²SCAN+rVV10": 0.66, "HSE06-D3(BJ)": 0.55, "rev-vdW-DF2": 0.6, "RPBE": 0.26, "ωB97M-V on a cluster": 0.56}, "agreement": "The slab's 3 methods with dispersion agree on the sign, and span 0.11 eV, or 17% of r²SCAN+rVV10's value. RPBE, without dispersion, has the same sign as r²SCAN+rVV10.", "zero_point_term_to_add_eV": {"r²SCAN+rVV10": -0.08}}], "rate_constants": {"about": "log₁₀ of rates in s⁻¹ over one saddle at one site, by harmonic transition-state theory. Each takes its method's energies, and r²SCAN+rVV10's quantum vibrations of the atoms that the zero-point terms cover, with those under 50 cm⁻¹ raised to that. The spread is that of the methods with dispersion. It isn't the whole error, since tunnelling, other paths, anharmonic motion and the other atoms' entropy are left out. None is given where a barrier is too low for the theory, or from a molecule that the method binds by under 3kT. They haven't been checked against measurements, and aren't rates of growth or etching.", "tables": [{"of": "From the gas over the saddle. It's for a free site and an ideal gas at 1 Torr, and holds while adsorbed molecules mostly desorb again. None is given where they would mostly fill the site.", "rates": [{"celsius": 100, "log10_per_second": {"r²SCAN+rVV10": 2.4, "HSE06-D3(BJ)": 0.8, "rev-vdW-DF2": 0.3, "RPBE": -13.4, "ωB97M-V on a cluster": 1.1}, "spread_in_decades": 2.1}, {"celsius": 200, "log10_per_second": {"r²SCAN+rVV10": 2.0, "HSE06-D3(BJ)": 0.8, "rev-vdW-DF2": 0.4, "RPBE": -10.4, "ωB97M-V on a cluster": 1.0}, "spread_in_decades": 1.6}, {"celsius": 300, "log10_per_second": {"r²SCAN+rVV10": 1.8, "HSE06-D3(BJ)": 0.7, "rev-vdW-DF2": 0.4, "RPBE": -8.5, "ωB97M-V on a cluster": 1.0}, "spread_in_decades": 1.4}, {"celsius": 400, "log10_per_second": {"r²SCAN+rVV10": 1.7, "HSE06-D3(BJ)": 0.8, "rev-vdW-DF2": 0.5, "RPBE": -7.1, "ωB97M-V on a cluster": 0.9}, "spread_in_decades": 1.2}]}, {"of": "From the path's start over the saddle. The molecule can desorb instead, so this doesn't rank gases by how readily they react.", "rates": [{"celsius": 100, "log10_per_second": {"r²SCAN+rVV10": 3.7, "HSE06-D3(BJ)": 3.5, "rev-vdW-DF2": 4.5, "RPBE": null, "ωB97M-V on a cluster": 2.2}, "spread_in_decades": 2.3}, {"celsius": 200, "log10_per_second": {"r²SCAN+rVV10": 5.7, "HSE06-D3(BJ)": 5.6, "rev-vdW-DF2": 6.3, "RPBE": null, "ωB97M-V on a cluster": 4.6}, "spread_in_decades": 1.7}, {"celsius": 300, "log10_per_second": {"r²SCAN+rVV10": 7.0, "HSE06-D3(BJ)": 6.9, "rev-vdW-DF2": 7.5, "RPBE": null, "ωB97M-V on a cluster": 6.1}, "spread_in_decades": 1.4}, {"celsius": 400, "log10_per_second": {"r²SCAN+rVV10": 7.9, "HSE06-D3(BJ)": 7.8, "rev-vdW-DF2": 8.4, "RPBE": null, "ωB97M-V on a cluster": 7.1}, "spread_in_decades": 1.3}]}, {"of": "Backwards from the path's end over the saddle. The molecule can desorb instead, so this doesn't rank gases by how readily they react.", "rates": [{"celsius": 100, "log10_per_second": {"r²SCAN+rVV10": -3.0, "HSE06-D3(BJ)": -6.0, "rev-vdW-DF2": -3.8, "RPBE": -5.3, "ωB97M-V on a cluster": -5.5}, "spread_in_decades": 3.0}, {"celsius": 200, "log10_per_second": {"r²SCAN+rVV10": 0.2, "HSE06-D3(BJ)": -2.2, "rev-vdW-DF2": -0.5, "RPBE": -1.6, "ωB97M-V on a cluster": -1.8}, "spread_in_decades": 2.4}, {"celsius": 300, "log10_per_second": {"r²SCAN+rVV10": 2.3, "HSE06-D3(BJ)": 0.3, "rev-vdW-DF2": 1.7, "RPBE": 0.7, "ωB97M-V on a cluster": 0.6}, "spread_in_decades": 2.0}, {"celsius": 400, "log10_per_second": {"r²SCAN+rVV10": 3.7, "HSE06-D3(BJ)": 2.0, "rev-vdW-DF2": 3.2, "RPBE": 2.4, "ωB97M-V on a cluster": 2.3}, "spread_in_decades": 1.7}]}]}, "notes": ["A separate search over sites and conformers found no product of this equation alone that lies more than 0.05 eV below this path's."], "states": {"about": "All of these are r²SCAN+rVV10's, unless a key names another method. An atom's number is its place in the cell, and a bonded neighbour is any atom within about 1.3 times the sum of the covalent radii, which at a saddle can be a mere contact. Energies count from the surface before the step, with any arriving gas far away. An imaginary wavenumber is from DFT's curvature along a direction that the optimiser's model gave, so its size is a lower limit. Stiff vibrations are the harmonic ones above 1300 cm⁻¹, of the atoms around the reacting bonds alone. Bader's charges are left out where their basins were doubtful, and on a slab with covalent bonds between like atoms, where their signs can mislead. Löwdin's are on another scale, and are too positive by the electrons that their orbitals miss, as their mean shows. A slab's gap and edges are those of the whole thin slab at its k-points, surface states and underside included, so they aren't the material's own. Those points omit Γ, so they can overstate even the slab's gap, and serve only to compare states. Where a molecule has no bound empty level, its LUMO is a state of its box. The dipole is the whole cell's, and is positive where its positive end is on top.", "in_order": [{"state": "the surface before the step", "is": "a minimum", "lengths_Å": {"O81–H82": 0.96}, "stiff_vibrations_per_cm": [3786], "bonded_neighbours_Å": {"O81": "H82 0.96, Ge55 1.80", "H82": "O81 0.96"}, "loewdin_charges_e": {"O81": -0.72, "H82": 0.42, "mean of all atoms": 0.03}, "gap_eV": {"r²SCAN+rVV10": 1.4, "HSE06-D3(BJ)": 1.8}, "band_edges_from_the_vacuum_eV": {"r²SCAN+rVV10": {"highest_filled": -5.07, "lowest_empty": -3.67}, "HSE06-D3(BJ)": {"highest_filled": -5.31, "lowest_empty": -3.5}}, "dipole_e_Å": -0.13}, {"state": "the arriving gas", "is": "a molecule of WF₆", "lengths_Å": {"W85–F87": 1.84}, "bonded_neighbours_Å": {"W85": "F91 1.84, F90 1.84, F89 1.84, F86 1.84, F87 1.84, F88 1.84", "F87": "W85 1.84"}, "loewdin_charges_e": {"W85": 2.41, "F87": -0.36, "mean of all atoms": 0.04}, "homo_lumo_gap_eV": {"r²SCAN+rVV10": 5.94, "HSE06-D3(BJ)": 7.39}}, {"state": "the path's start", "is": "a minimum", "energy_eV": -0.92, "lengths_Å": {"H82–F87": 2.14, "W85–O81": 2.1, "O81–H82": 0.99, "W85–F87": 1.88}, "stiff_vibrations_per_cm": [3333], "bonded_neighbours_Å": {"O81": "H82 0.99, Ge55 1.90, W85 2.10", "H82": "O81 0.99", "W85": "F89 1.84, F88 1.86, F90 1.87, F87 1.88, F86 1.89, F91 1.93, O81 2.10", "F87": "W85 1.88"}, "loewdin_charges_e": {"O81": -0.63, "H82": 0.41, "W85": 2.37, "F87": -0.41, "mean of all atoms": 0.03}, "gap_eV": {"r²SCAN+rVV10": 0.88, "HSE06-D3(BJ)": 1.38}, "dipole_e_Å": -0.64}, {"state": "the saddle", "is": "a saddle", "energy_eV": -0.12, "lengths_Å": {"H82–F87": 1.08, "W85–O81": 1.95, "O81–H82": 1.29, "W85–F87": 2.19}, "angles_deg": {"O81–H82–F87": 131, "W85–F87–H82": 80, "H82–O81–W85": 86, "F87–W85–O81": 63}, "imaginary_wavenumber_per_cm": 558, "stiff_vibrations_per_cm": [1924], "bonded_neighbours_Å": {"O81": "Ge55 1.86, W85 1.95", "H82": "F87 1.08", "W85": "F89 1.84, F88 1.85, F90 1.86, F86 1.87, F91 1.91, F87 2.19, O81 1.95", "F87": "H82 1.08, W85 2.19"}, "loewdin_charges_e": {"O81": -0.64, "H82": 0.44, "W85": 2.33, "F87": -0.42, "mean of all atoms": 0.03}, "gap_eV": {"r²SCAN+rVV10": 0.47, "HSE06-D3(BJ)": 0.96}, "dipole_e_Å": -0.59}, {"state": "the path's end", "is": "a minimum", "energy_eV": -1.29, "lengths_Å": {"H82–F87": 0.97, "W85–O81": 1.8, "O81–H82": 3.15, "W85–F87": 3.89}, "stiff_vibrations_per_cm": [3084], "bonded_neighbours_Å": {"O81": "W85 1.80, Ge55 1.85", "H82": "F87 0.97", "W85": "O81 1.80, F88 1.84, F89 1.84, F86 1.87, F90 1.88, F91 1.90", "F87": "H82 0.97"}, "loewdin_charges_e": {"O81": -0.56, "H82": 0.46, "W85": 2.29, "F87": -0.5, "mean of all atoms": 0.03}, "gap_eV": {"r²SCAN+rVV10": 0.98, "HSE06-D3(BJ)": 1.5}, "dipole_e_Å": -0.6}, {"state": "the surface after the step", "is": "a minimum", "lengths_Å": {"W85–O81": 1.8}, "bonded_neighbours_Å": {"O81": "W85 1.80, Ge55 1.85", "W85": "O81 1.80, F89 1.84, F88 1.85, F86 1.87, F91 1.88, F90 1.89"}, "loewdin_charges_e": {"O81": -0.56, "W85": 2.29, "mean of all atoms": 0.03}, "gap_eV": {"r²SCAN+rVV10": 0.94, "HSE06-D3(BJ)": 1.45}, "band_edges_from_the_vacuum_eV": {"r²SCAN+rVV10": {"highest_filled": -5.71, "lowest_empty": -4.77}, "HSE06-D3(BJ)": {"highest_filled": -5.93, "lowest_empty": -4.48}}, "dipole_e_Å": -0.58}, {"state": "the leaving gas", "is": "a molecule of HF", "lengths_Å": {"H82–F87": 0.92}, "stiff_vibrations_per_cm": [4093], "bonded_neighbours_Å": {"H82": "F87 0.92", "F87": "H82 0.92"}, "loewdin_charges_e": {"H82": 0.53, "F87": -0.46, "mean of all atoms": 0.04}, "homo_lumo_gap_eV": {"r²SCAN+rVV10": 9.74, "HSE06-D3(BJ)": 10.74}}]}, "structures": {"about": "Positions in Å of the reacting groups and the atoms that hold them, with the vacuum along +z. The slab is periodic in its plane, so two bonded atoms may be printed a cell apart. The minima and saddles are r²SCAN+rVV10's.", "the path's start": "Ge55 0.53 -0.64 15.14; O81 -0.27 -0.47 16.85; H82 -1.10 -1.00 16.95; W85 0.05 1.11 18.19; F86 1.39 2.22 18.90; F87 -1.67 0.39 18.48; F88 -0.87 2.43 19.12; F89 0.57 -0.12 19.47; F90 -0.33 2.13 16.67; F91 1.67 0.69 17.23", "the saddle": "Ge55 0.54 -0.61 15.14; O81 -0.17 -0.30 16.83; H82 -1.36 -0.31 17.33; W85 0.25 1.04 18.19; F86 1.50 2.23 18.92; F87 -1.80 0.26 18.15; F88 -0.80 1.99 19.38; F89 0.52 -0.25 19.47; F90 -0.19 2.30 16.89; F91 1.93 0.63 17.37", "the path's end": "Ge55 0.55 -0.59 15.14; O81 0.01 -0.16 16.86; H82 -2.95 -1.20 16.66; W85 0.11 1.11 18.14; F86 0.48 2.56 19.26; F87 -3.04 -0.30 16.34; F88 -1.69 1.30 18.43; F89 0.20 -0.06 19.56; F90 0.03 2.41 16.78; F91 2.00 1.04 17.97"}, "run_times": ["search for the step's paths with the learned potential PET-MAD and D3(BJ) (91 atoms): 3,001 s on 16 vCPUs (Intel Xeon).", "first guesses at the step's saddles with the learned potential PET-MAD and D3(BJ) (91 atoms): 382 s on 16 vCPUs (AMD EPYC).", "searches for saddles and their ends with a learned potential, and not DFT, 3 runs (91 atoms): 7 to 146 s each on one shared H100.", "turning groups about their bonds, with no energies: 2 s on 4 vCPUs (Intel Xeon).", "relaxations with a learned potential, and not DFT, 2 runs (89 to 91 atoms): 26 to 31 s each on one shared H100.", "checks of the proposed structures with the learned potential PET-MAD and D3(BJ), 2 runs (91 atoms): 40 to 617 s each on 8 vCPUs (AMD EPYC).", "r²SCAN+rVV10 relaxation in our DFT code, with the learned potential PET-MAD choosing the steps, 10 runs (84 to 91 atoms): 58 to 1,022 s each on 16 vCPUs (AMD EPYC, Intel Xeon).", "r²SCAN+rVV10 single point in our DFT code, with a search for lower electronic states, 13 runs (84 to 91 atoms): 160 to 914 s each on 16 vCPUs (AMD EPYC, Intel Xeon).", "r²SCAN+rVV10 relaxation of a molecule in our DFT code, with the learned potential PET-MAD choosing the steps, 2 runs (2 to 7 atoms): 16 to 19 s each on 8 vCPUs (AMD EPYC).", "r²SCAN+rVV10 single point of a molecule in our DFT code, with a search for lower electronic states, 2 runs (2 to 7 atoms): 31 to 35 s each on 8 vCPUs (AMD EPYC, Intel Xeon).", "r²SCAN+rVV10 search for saddles and their ends in our DFT code, with the learned potential PET-MAD choosing the steps (91 atoms): 5,716 s on 16 vCPUs (Intel Xeon).", "search for the lowest product with the learned potential PET-MAD and D3(BJ) (91 atoms): 600 s on 16 vCPUs (AMD EPYC).", "rev-vdW-DF2 single point of a molecule in our DFT code, with a search for lower electronic states, 2 runs (2 to 7 atoms): 14 to 30 s each on 8 vCPUs (AMD EPYC, Intel Xeon).", "RPBE single point of a molecule in our DFT code, with a search for lower electronic states, 2 runs (2 to 7 atoms): 11 to 18 s each on 8 vCPUs (AMD EPYC, Intel Xeon).", "HSE06-D3(BJ) single point of a molecule in our DFT code, with a search for lower electronic states (7 atoms): 12 s on one H200.", "HSE06-D3(BJ) single point of a molecule in our DFT code, with a search for lower electronic states (2 atoms): 12 s on 8 vCPUs (AMD EPYC 9755).", "rev-vdW-DF2 single point in our DFT code, with a search for lower electronic states (84 atoms): 148 s on 16 vCPUs (AMD EPYC 9755).", "RPBE single point in our DFT code, with a search for lower electronic states (84 atoms): 86 s on 16 vCPUs (AMD EPYC).", "HSE06-D3(BJ) single point in our DFT code, with a search for lower electronic states (84 atoms): 33 s on one H100.", "rev-vdW-DF2 single points on 4 structures in our DFT code, with a search for lower electronic states (91 atoms): 882 s on 16 vCPUs (AMD EPYC).", "RPBE single points on 4 structures in our DFT code, with a search for lower electronic states (91 atoms): 667 s on 16 vCPUs (AMD EPYC).", "HSE06-D3(BJ) single points on 4 structures in our DFT code, with a search for lower electronic states (91 atoms): 114 s on one H100.", "r²SCAN+rVV10 force constants by finite differences in our DFT code, 5 runs (84 to 91 atoms): 535 to 1,833 s each on 16 vCPUs (AMD EPYC, Intel Xeon, Intel Xeon 6975P-C).", "r²SCAN+rVV10 force constants by finite differences in our DFT code, 2 runs (2 to 7 atoms): 37 to 131 s each on 8 vCPUs (AMD EPYC, AMD EPYC 9755).", "single points of a molecule or a capped cluster in HSE06-D3(BJ), ωB97M-V, r²SCAN+rVV10, in a triple-zeta basis, in our DFT code, 7 runs (2 to 13 atoms): 5 to 67 s each on 8 vCPUs (Intel Xeon)."]}